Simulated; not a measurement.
{"formula": "Au3Bi4", "space_group": "C2/m", "property": "Bader charges", "method": {"name": "r²SCAN+rVV10, with Bader's analysis of the density", "program": "our DFT code", "known_error": "In our tests on over 100 crystals, our DFT code's and VASP's mean charges of an element differed by 0.01 e in the median, and by about 0.3 e at most, in perchlorates, where our DFT code's match a calculation with all the electrons."}, "notes": ["Sites are numbered by element in the order of the structure's list, and are given only where an element's atoms differ by 0.05 e or more.", "A Bader charge is not an oxidation state: in a salt it's usually smaller, and in an alloy it also counts how the atoms share the space.", "Our own script averages the atoms' charges, and gives any maximum of the density on a bond between two like atoms of a non-metal or metalloid to those atoms.", "Electrons between the atoms, as in an electride, count as an atom's unless the density has a maximum there.", "The values leave out spin–orbit coupling."], "values": {"mean_charges_e": {"Au": -0.53, "Bi": 0.4}, "charges_of_unlike_sites_e": {"Au1": -0.72, "Au2": -0.44, "Bi1": 0.35, "Bi2": 0.45}, "mean_basin_volumes_Å3": {"Au": 23.6, "Bi": 28.7}}, "structure": {"cell": {"a": 7.376, "b": 4.238, "c": 12.105, "beta": 101.26}, "sites": [["Au", "2a", 0, 0, 0], ["Au", "4i", 0.1488, 0, 0.4454], ["Bi", "4i", 0.2931, 0, 0.8769], ["Bi", "4i", 0.4443, 0, 0.3281]], "relaxed_in": "r²SCAN+rVV10", "starting_structure": "a calculated one from the Alexandria database"}, "ground_state": {"method": "r²SCAN+rVV10", "program": "our DFT code", "energy_above_hull_meV_per_atom": 23, "magnetic_order": "none"}, "notes_on_the_results": {"notes": ["The remaining notes are on the crystal's structure and ground state.", "The crystal's structure is within 0.1 Å of space group R-3m."]}, "run_times": {"this_property": ["Our DFT code, r²SCAN+rVV10 single point with Bader charges (7 atoms, 540 k-points): 18 s on 16 vCPUs (AMD EPYC)."]}}